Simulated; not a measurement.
{"formula": "BaGaTeO6", "space_group": "P-31c", "property": "magnetic ground state among collinear orders", "method": {"name": "r²SCAN", "program": "dft", "known_error": "On oxides and halides that come out as metals without a U in our tests, it told rightly whether a magnet has a net moment or is an antiferromagnet in 25 of 44, and gave moments to 32 of 38 that have no magnetic order. Its competing phases and elements may have used any of our builds. Put on one zero, their energies agreed within 0.13 meV per atom in nine of ten, but about one magnetic run in fifty ended in another state."}, "notes": ["The moments are spins alone, and a site's is that within a sphere whose radius is about 0.4 of its atom's shortest bond.", "The values with spin–orbit coupling rest on a further run, with no atom moved and the spins started along c. All the others leave it out.", "Without a U, r²SCAN can turn an insulating oxide or halide with moments into a metal.", "r²SCAN can give a metal moments that are too large, or that the real one lacks, and can choose the wrong order."], "caution": "Some of these results are doubtful; see the notes after them.", "structure": {"cell": {"a": 5.228, "c": 11.429}, "sites": [["Ba", "2b", 0, 0, 0], ["Ga", "2c", "1/3", "2/3", 0.25], ["Te", "2d", "2/3", "1/3", 0.25], ["O", "12i", 0.0078, 0.3928, 0.6543]], "relaxed_in": "r²SCAN", "starting_structure": "a calculated one from the Alexandria database"}, "values": {"magnetic_order": "ferromagnetic", "kind_of_order_is_decided_in_this_method": false, "net_moment_μB_per_formula_unit": 1.0, "magnetisation_T": 0.086, "site_moments_μB": {"O": 0.16}, "spin_polarisation_at_fermi_level_percent": -100, "whole_band_gap_of_the_insulating_spin_eV": 4.23, "with_spin_orbit": {"sizes_of_spin_moments_μB": {"O": 0.15}, "net_spin_moment_μB_per_formula_unit": 1.0}, "without_it_on_the_same_k_points": {"sizes_of_spin_moments_μB": {"O": 0.16}, "net_spin_moment_μB_per_formula_unit": 1.0}, "list_of_orders": [{"order": "parallel spins", "energy_meV_per_magnetic_atom": 0}, {"order": "no moments", "energy_meV_per_magnetic_atom": 17.1}]}, "ground_state": {"method": "r²SCAN", "program": "dft", "energy_above_hull_meV_per_atom": 118}, "notes_on_the_results": {"notes": ["A rougher run with slight opposed spins ended close enough in energy to parallel spins that those may not be the lowest, so the kind of order isn't decided.", "By their coarse meshes of k-points, the list's energies can be several meV off.", "The polarisation is averaged over about 0.1 eV, and is negative since it favours the minority spin.", "This is the lowest state found from eight collinear starts. The list's distances and energies, per O, are from rougher runs with fewer k-points, on the structure relaxed from parallel spins. With the two compared states relaxed and with the full k-points, the best other state lies 16.9 meV per O higher. One rougher run, whose opposed spins are slight within the atomic spheres, ended 6.1 meV per O above parallel spins, and isn't counted among the other states. So parallel spins may lead by less or not at all.", "It is a half-metal, with its gap in the majority spin."]}}